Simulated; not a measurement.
{"formula": "GeV(BO3)2", "space_group": "R-3", "property": "electric field gradients and quadrupole couplings", "method": {"name": "r²SCAN+U (U = 1 eV on V)", "program": "dft", "known_error": "In our tests on 74 crystals, none a known magnet or with a U, 83 quadrupole couplings lay typically 10% from the measured ones, but small ones can be far off, and in four salts with nearly degenerate d orbitals Fe's Mössbauer splittings were mostly 1.6 to 3 times too large."}, "notes": ["The gradients are for atoms at rest. Vzz is the tensor's principal value of largest size. A coupling is the size of eQVzz/h, for the isotope's tabulated quadrupole moment Q (Stone, IAEA, INDC(NDS)-0833, 2021).", "The gradients are those of the magnetic state, whose order, uneven filling of the orbitals or slight distortion can give a site a gradient or an asymmetry that the structure's symmetry forbids. Where it makes a site's atoms differ, the largest is given. An NQR line leaves out the hyperfine field of that order, which would split it.", "The remaining notes are on the crystal's structure and ground state.", "In our tests on oxides, the gap in r²SCAN with a U missed measured ones by 0.5 eV on average, and was about as often too wide as too narrow.", "r²SCAN+U can choose the wrong magnetic order, or give one to a crystal that really has none."], "structure": {"cell": {"a": 4.612, "c": 14.613}, "sites": [["Ge", "3a", 0, 0, 0], ["V", "3b", 0, 0, 0.5], ["B", "6c", 0, 0, 0.2596], ["O", "18f", 0.0223, 0.383, 0.4092]], "relaxed_in": "r²SCAN+U (U = 1 eV on V)", "starting_structure": "a calculated one from the Open Quantum Materials Database"}, "values": {"sites": {"Ge": {"Vzz_1e21_V_per_m2": -0.25, "asymmetry": 0.02, "isotope": "73Ge", "quadrupole_coupling_size_MHz": 1.21, "highest_NQR_line_MHz": 0.201}, "V": {"Vzz_1e21_V_per_m2": -1.35, "asymmetry": 0.01, "isotope": "51V", "quadrupole_coupling_size_MHz": 1.7, "highest_NQR_line_MHz": 0.365}, "B": {"Vzz_1e21_V_per_m2": 2.82, "asymmetry": 0.0, "Vzz_axis": "along c", "isotope": "11B", "quadrupole_coupling_size_MHz": 2.77, "highest_NQR_line_MHz": 1.38}, "O": {"Vzz_1e21_V_per_m2": -9.03, "asymmetry": 0.79, "isotope": "17O", "quadrupole_coupling_size_MHz": 5.59, "highest_NQR_line_MHz": 1.53}}}, "ground_state": {"method": "r²SCAN+U", "program": "dft", "energy_above_hull_meV_per_atom": 38, "magnetic_order": "antiferromagnetic"}, "notes_on_the_results": {"notes": ["By Löwdin's projections, B's p orbital along the axis of Vzz holds 0.49 electrons, and the two across it 0.64 each on average. These counts move charge from anions to cations, so they compare only between sites with like neighbours, and to about 0.03 electron. In our tests an imbalance of under 0.2 electron followed the gradient poorly."]}, "run_times": {"this_property": ["r²SCAN+U single point with electric field gradients (20 atoms, 224 k-points, spin-polarised): 26 s on 16 vCPUs (AMD EPYC).", "r²SCAN+U single point (20 atoms, 224 k-points, spin-polarised): 34 s on 16 vCPUs (AMD EPYC).", "Together these used 16 vCPU-minutes."]}}